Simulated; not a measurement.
{"formula": "YZrCu", "space_group": "Cmcm", "property": "plasma frequency and Fermi velocity", "method": {"name": "r²SCAN", "program": "The DFT code and BoltzTraP2 26.3.1", "known_error": "In our tests on 28 metals, its plasma frequencies missed the measured ones by 13% in the median and were mostly too high, most of all in the magnets Fe and FeSn, at 1.7 and 2.6 times the measured."}, "notes": ["BoltzTraP2 interpolated the bands from 1870 irreducible k-points. The sums over the Fermi surface are at 300 K, without spin–orbit coupling. The plasma frequency is Drude's, unscreened. All electrons are taken to have one mean free path λ, which isn't calculated. Correlations that make electrons heavier are left out."], "structure": {"cell": {"a": 3.418, "b": 15.449, "c": 4.951}, "sites": [["Y", "4c", 0, 0.0789, 0.25], ["Zr", "4c", 0, 0.7744, 0.25], ["Cu", "4c", 0, 0.4114, 0.25]], "relaxed_in": "r²SCAN", "starting_structure": "a calculated one from the Alexandria database"}, "values": {"plasma_frequency_eV": 3.24, "rms_fermi_velocity_1e5_m_per_s": 3.51, "resistivity_times_mean_free_path_1e-16_ohm_m2": 18.7, "lowest_plasma_frequency_eV": 1.91, "highest_plasma_frequency_eV": 4.01, "resistivity_times_mean_free_path_along_best_axis_1e-16_ohm_m2": 13.2, "resistivity_times_mean_free_path_along_worst_axis_1e-16_ohm_m2": 45.4}, "ground_state": {"method": "r²SCAN", "program": "dft", "energy_above_hull_meV_per_atom": 52, "magnetic_order": "none"}, "notes_on_the_results": {"notes": ["The plasma frequency is 4.01 eV along a, 3.44 along c and 1.91 along b, with a root mean square of 3.24. On their own k-mesh, these sums have 0.71 states per eV and atom at the Fermi level.", "The resistivity times λ is 13.2 × 10⁻¹⁶ Ω m² along a, 15.9 along c and 45.4 along b, with a harmonic mean of 18.7."]}, "run_times": {"this_property": ["r²SCAN single point with band energies (6 atoms, 360 k-points, bands at 108 k-points): 20 s on 4 vCPUs (AMD EPYC).", "r²SCAN single point with band energies, 7 runs (6 atoms, 360 k-points): from 9 s (bands at 275 k-points) to 16 s (bands at 935 k-points) on 16 vCPUs (AMD EPYC), summing to 85 s.", "BoltzTraP2, band interpolation and Boltzmann transport, 4 runs (6 atoms, 7 bands): from 3 s (275 irreducible k-points) to 17 s (1,870 irreducible k-points) on 4 vCPUs (Intel Xeon), summing to 29 s.", "Together these used 26 vCPU-minutes."]}}